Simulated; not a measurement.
{"kind": "a ferroelectric domain wall in a random alloy", "material": "Zn₀.₈₃₃Ca₀.₁₆₇O", "phase": "wurtzite (P6₃mc), whose non-polar parent has flat hexagonal layers. That phase is assumed, and needn't be the stable one, nor switch in practice", "condition": "on its own relaxed lattice", "wall": "180° wall on (10-10), the zigzag inversion boundary IDB*", "method": "Plane-wave PAW DFT at 0 K, with no applied field and no zero-point energy, in the DFT code, whose builds are named with the runs below. The main method is r²SCAN+rVV10, on whose forces the structures were relaxed. The periodic cell has 216 sites and two walls, and is 26 Å long. It holds one random arrangement (number 1), with the guests spread evenly over the planes, and its lattice is the single domain's, relaxed in the host's shape. The wall's energy is the mean of four walls, from two cells in which the domains have changed places, so that the alloy's local preference for either domain cancels. One wall was then put at four places, 2.9 Å apart, which climbing elastic bands join, with the wall held flat, so that all the rows of atoms in one plane reverse together. A wall that moves row by row meets lower barriers. The learned potential PET-MAD proposed starts and steps. It relaxed 6 shaken copies of each single domain, 11 of each place of the wall and several starting paths for each band, and DFT tried the lowest. A copy of a single domain in which a row had reversed wasn't counted, though in a rich alloy one can be lower. The values in r²SCAN, PBEsol, LDA and HSE06 are single points on the main method's structures, stretched as each one's lattice of the pure host is, which tend to agree better than separate relaxations would. In a rich alloy the pure host's stretch leaves the other methods under stress. The DFT code's energies are on a shifted 2×2×1 k-mesh, at a cutoff of 540 eV (510 in HSE06). Its search for lower electronic states was on for each of those points, which were closed shells, without spin.", "numerical_checks": "One arrangement in a small cell is only a sample. Along one series of AlScN the wall's energy strayed from a smooth trend by up to about 20%. Barriers hold only for the cell that is named, since in AlN eight lone defects' effects on one changed by 100% of their mean size, on average, in a cell of twice the area.", "series": ["The 180° wall on (10-10), the zigzag inversion boundary IDB*, in ZnO alloyed with Ca, in arrangement 1, changing the share of its Zn that is replaced", "The 180° wall on (10-10), the zigzag inversion boundary IDB*, in ZnO with about 17% of its Zn replaced, in arrangement 1, changing the guests"], "lab_check": "No measured barrier or binding energy was found, nor any directly measured wall energy, so those are unchecked. The main method met five of six marks on walls' structure and gap, which were set beforehand. At GaN's (10-10) wall one domain's Ga layers lie 7.5 pm along c from the other's N layers, against a measured 8 ± 1 (7% less), and the wall expands by 4.7 pm, against 0 ± 4, which is the miss (1.7% of the planes' spacing; Labat et al., doi:10.1021/acsnano.5b03857). That plane is lower than (11-20), as is seen. The gap there is unchanged within 0.4%, where luminescence suggests a fall of 0.55% (arXiv:1607.04036). That met its mark only barely, so small changes of a gap shouldn't be trusted. In GaN with 31% Sc, the steps between facing columns are 2% larger for the metals, and 15% smaller for N, than those imaged in a film that its authors modelled at that share (arXiv:2312.08645).", "doubts": ["Some of these results are doubtful; see the notes after them."], "wall_energy_mJ_per_m2": {"r²SCAN+rVV10": 146, "r²SCAN": 134, "PBEsol": 130, "LDA": 150, "HSE06": 119}, "mean_barrier_of_the_three_steps_in_both_directions_mJ_per_m2": {"r²SCAN+rVV10": 207, "r²SCAN": 204, "PBEsol": 198, "LDA": 219, "HSE06": 203}, "agreement": "The methods agree on the sign of the wall's energy, and span 21% of the largest value. The methods agree on the sign of the mean barrier to one step of the wall, and span 10% of the largest value.", "frame": "The wall lies in the xy plane, with the domain A above it and B below, and a step moves it upwards, so that B grows. From the non-polar parent, A's cations are shifted against its anions towards +x, and B's towards −x, and at a 90° wall both towards +z as well. A row is a line of atoms along x.", "steps": [{"band": 1, "cations_in_the_rows_that_reverse": {"Zn": 10, "Ca": 2}, "barrier_upwards_and_downwards_eV": {"r²SCAN+rVV10": [1.186, 1.194], "r²SCAN": [1.169, 1.191], "PBEsol": [1.137, 1.16], "LDA": [1.225, 1.231], "HSE06": [1.165, 1.204]}}, {"band": 2, "cations_in_the_rows_that_reverse": {"Zn": 10, "Ca": 2}, "barrier_upwards_and_downwards_eV": {"r²SCAN+rVV10": [1.349, 1.55], "r²SCAN": [1.342, 1.529], "PBEsol": [1.311, 1.475], "LDA": [1.412, 1.596], "HSE06": [1.358, 1.525]}}, {"band": 3, "cations_in_the_rows_that_reverse": {"Zn": 10, "Ca": 2}, "barrier_upwards_and_downwards_eV": {"r²SCAN+rVV10": [1.424, 1.365], "r²SCAN": [1.402, 1.345], "PBEsol": [1.351, 1.303], "LDA": [1.47, 1.426], "HSE06": [1.406, 1.353]}}], "in_r²SCAN+rVV10": {"lattice_Å": {"a": 3.316, "c": 5.223}, "shift_between_the_domains_as_a_share_of_the_pure_host's": 0.945, "wall's_area_in_the_cell_Å2": 103.9, "pure_host's_wall_energy_mJ_per_m2": 185, "bonds_and_charges": {"about": "An ion's neighbours are the counter-ions within 1.27 times the mean of its three shortest bonds.", "in_a_single_domain": {"Zn": {"ions_by_number_of_neighbours": {"4": 90}, "shortest_mean_longest_bond_Å": [1.918, 1.977, 2.065], "least_and_most_Bader_charge": [1.25, 1.3]}, "O": {"least_and_most_Bader_charge": [-1.41, -1.29]}, "Ca": {"ions_by_number_of_neighbours": {"4": 15, "5": 3}, "shortest_mean_longest_bond_Å": [2.146, 2.225, 2.772], "least_and_most_Bader_charge": [1.52, 1.56]}}, "within_2.9_Å_of_the_walls": {"Zn": {"ions_by_number_of_neighbours": {"4": 40}, "shortest_mean_longest_bond_Å": [1.914, 1.975, 2.125], "least_and_most_Bader_charge": [1.26, 1.3]}, "O": {"least_and_most_Bader_charge": [-1.38, -1.28]}, "Ca": {"ions_by_number_of_neighbours": {"4": 5, "5": 3}, "shortest_mean_longest_bond_Å": [2.151, 2.247, 2.707], "least_and_most_Bader_charge": [1.52, 1.56]}}}}, "gap_on_the_k-mesh,_which_misses_Γ,_in_a_single_domain_and_with_the_walls_eV": {"r²SCAN+rVV10": [2.31, 2.3], "HSE06": [3.53, 3.51]}, "structure_in_r²SCAN+rVV10": {"about": "The atoms within 2.9 Å of the plane where the domains were joined, in Å.", "cell": [[10.445, 0.0, 0.0], [0.0, 9.949, 0.0], [0.096, 1.636, 25.954]], "atoms": ["Zn -0.279 6.489 -1.963", "O 2.965 6.639 -1.801", "Zn -0.265 0.049 -1.968", "O 2.669 -0.052 -1.896", "Zn -0.264 3.377 -1.904", "O 2.954 3.352 -1.942", "Zn 4.962 6.630 -1.815", "O 8.200 6.376 -2.037", "Ca 4.923 0.019 -1.815", "O 8.196 0.153 -1.983", "Zn 4.945 3.340 -1.935", "O 8.219 3.344 -1.968", "Zn 2.165 8.222 -1.034", "O 0.041 8.246 -0.978", "Zn 2.252 1.717 -1.129", "O 0.235 1.684 -1.029", "Zn 2.480 4.965 -0.931", "O 0.426 4.965 -0.960", "Ca 7.931 8.243 -0.894", "O 5.654 8.144 -0.839", "Zn 7.647 1.748 -1.034", "O 5.632 1.860 -0.886", "Zn 7.452 4.880 -1.074", "O 5.426 4.953 -0.959", "Zn 0.343 8.236 1.037", "O 2.332 8.134 0.884", "Zn 0.348 1.710 0.953", "O 2.349 1.818 0.809", "Zn 0.521 4.955 1.031", "O 2.541 4.963 1.045", "Zn 5.727 8.277 1.120", "O 7.724 8.358 1.304", "Zn 5.740 1.689 1.060", "O 7.775 1.612 0.930", "Zn 5.514 4.890 1.011", "O 7.509 4.702 0.846", "Ca 2.887 9.970 1.929", "O -0.028 9.964 1.968", "Zn 3.057 3.261 1.871", "O -0.205 3.344 1.901", "Zn 3.103 6.656 1.872", "O -0.049 6.575 1.968", "Zn 8.369 10.038 1.967", "O 5.112 9.974 1.896", "Zn 8.258 3.240 1.856", "O 5.034 3.262 2.004", "Ca 8.197 6.372 2.024", "O 5.118 6.589 1.990"]}, "notes_on_the_results": {"doubts": ["Band 1 didn't fully converge, and the largest force at its top is 0.02 eV/Å."]}, "run_times": ["r²SCAN+rVV10 relaxation of the unit cell, with starts or steps proposed by the learned potential PET-MAD, and its Berry phases (4 atoms): 22 s on 8 vCPUs (AMD EPYC).", "r²SCAN+rVV10 relaxations and elastic bands of a clean wall in the DFT code, with starts or steps proposed by the learned potential PET-MAD (36 atoms): 310 s on 8 vCPUs (AMD EPYC).", "r²SCAN+rVV10 single points, with a search for lower electronic states (36 atoms): 49 s on 8 vCPUs (AMD EPYC).", "r²SCAN+rVV10 relaxations of the alloy's two single domains, in the DFT code, with starts or steps proposed by the learned potential PET-MAD (216 atoms): 600 s on 16 vCPUs (Intel Xeon).", "r²SCAN+rVV10 relaxations of the alloy with the wall at one place, in the DFT code, with starts or steps proposed by the learned potential PET-MAD, 5 runs (216 atoms): 272 to 416 s each on 16 vCPUs (AMD EPYC, AMD EPYC 9755, Intel Xeon).", "r²SCAN+rVV10 elastic bands of one step of the wall, in the DFT code, with starts or steps proposed by the learned potential PET-MAD, 3 runs (216 atoms): 1,247 to 6,336 s each on 16 vCPUs (AMD EPYC, AMD EPYC 9755, Intel Xeon).", "r²SCAN+rVV10 single points, with a search for lower electronic states (216 atoms): 1,550 s on 16 vCPUs (Intel Xeon).", "r²SCAN relaxation of the unit cell, with starts or steps proposed by the learned potential PET-MAD, and its Berry phases (4 atoms): 23 s on 8 vCPUs (AMD EPYC).", "r²SCAN single points, with a search for lower electronic states (216 atoms): 781 s on 16 vCPUs (Intel Xeon).", "PBEsol relaxation of the unit cell, with starts or steps proposed by the learned potential PET-MAD, and its Berry phases (4 atoms): 19 s on 8 vCPUs (AMD EPYC).", "PBEsol single points, with a search for lower electronic states (216 atoms): 971 s on 16 vCPUs (AMD EPYC 9755).", "LDA relaxation of the unit cell, with starts or steps proposed by the learned potential PET-MAD, and its Berry phases (4 atoms): 22 s on 8 vCPUs (AMD EPYC).", "LDA single points, with a search for lower electronic states (216 atoms): 699 s on 16 vCPUs (AMD EPYC).", "HSE06 relaxation of the unit cell, with starts or steps proposed by the learned potential PET-MAD (4 atoms): 25 s on 8 vCPUs (AMD EPYC).", "HSE06 single points, with a search for lower electronic states (216 atoms): 13,308 s on 32 vCPUs (AMD EPYC 9755)."]}